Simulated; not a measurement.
{"formula": "TaNb2Rh3", "space_group": "P4/mmm", "property": "plasma frequency and Fermi velocity", "method": {"name": "r²SCAN", "program": "The DFT code and BoltzTraP2 26.3.1", "known_error": "In our tests on 28 metals, its plasma frequencies missed the measured ones by 13% in the median and were mostly too high, most of all in the magnets Fe and FeSn, at 1.7 and 2.6 times the measured."}, "notes": ["BoltzTraP2 interpolated the bands from 207 irreducible k-points. The sums over the Fermi surface are at 300 K, without spin–orbit coupling. The plasma frequency is Drude's, unscreened. All electrons are taken to have one mean free path λ, which isn't calculated. Correlations that make electrons heavier are left out."], "values": {"plasma_frequency_eV": 6.91, "rms_fermi_velocity_1e5_m_per_s": 6.19, "resistivity_times_mean_free_path_1e-16_ohm_m2": 6.74, "lowest_plasma_frequency_eV": 6.57, "highest_plasma_frequency_eV": 7.08, "resistivity_times_mean_free_path_along_best_axis_1e-16_ohm_m2": 6.19, "resistivity_times_mean_free_path_along_worst_axis_1e-16_ohm_m2": 8.19}, "structure": {"cell": {"a": 2.852, "c": 11.528}, "sites": [["Ta", "1a", 0, 0, 0], ["Nb", "2g", 0, 0, 0.3336], ["Rh", "1d", 0.5, 0.5, 0.5], ["Rh", "2h", 0.5, 0.5, 0.1637]], "relaxed_in": "r²SCAN", "starting_structure": "a calculated one from the Alexandria database"}, "ground_state": {"method": "r²SCAN", "program": "dft", "energy_above_hull_meV_per_atom": 29, "magnetic_order": "none"}, "notes_on_the_results": {"notes": ["The plasma frequency is 7.08 eV in the ab plane and 6.57 along c, with a root mean square of 6.91. On their own k-mesh, these sums have 0.75 states per eV and atom at the Fermi level.", "The resistivity times λ is 6.19 × 10⁻¹⁶ Ω m² in the ab plane and 8.19 along c, with a harmonic mean of 6.74."]}, "run_times": {"this_property": ["r²SCAN single point with band energies, 3 runs (6 atoms, 484 k-points): from 13 s (bands at 90 k-points) to 28 s (bands at 320 k-points) on 4 vCPUs (AMD EPYC), summing to 58 s.", "BoltzTraP2, band interpolation and Boltzmann transport, 2 runs (6 atoms, 9 bands): 15 s (90 irreducible k-points) and 23 s (207 irreducible k-points) on 4 vCPUs (Intel Xeon).", "Together these used 6.4 vCPU-minutes."]}}